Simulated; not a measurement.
{"formula": "Re2O5(SO4)2", "space_group": "Pba2", "property": "lattice thermal conductivity", "of": {"temperature_K": 300}, "method": {"name": "the phonons' Boltzmann equation with three-phonon, four-phonon and isotope scattering, and wave-like tunnelling between branches, on forces from r²SCAN+rVV10", "program": "The DFT code, phono3py 4.13 and FourPhonon 1.3, with our own scripts for the force constants", "known_error": "Our test against measurement left out runs that failed such a check."}, "notes": ["An element's sites are numbered in the order in which the structure lists them.", "Wavevectors q are in the reciprocal axes of the conventional cell.", "The values leave out spin–orbit coupling.", "The remaining notes are on the crystal's structure and ground state.", "The gap in r²SCAN+rVV10 is typically 20 to 30% too narrow, by our tests.", "With spin–orbit coupling a gap in r²SCAN+rVV10 is usually too narrow, so it needn't be nearer the real one than the gap without."], "caution": "Some of these results are doubtful; see the notes after them.", "structure": {"cell": {"a": 8.336, "b": 9.63, "c": 5.871}, "sites": [["Re", "4c", 0.1794, 0.1073, 0], ["S", "4c", 0.1358, 0.8244, 0.3337], ["O", "2a", 0, 0, 0.9217], ["O", "4c", 0.0375, 0.1463, 0.3068], ["O", "4c", 0.1101, 0.258, 0.8959], ["O", "4c", 0.159, 0.6868, 0.1973], ["O", "4c", 0.1808, 0.8062, 0.5639], ["O", "4c", 0.1929, 0.5506, 0.7995], ["O", "4c", 0.2328, 0.9294, 0.2096]], "relaxed_in": "r²SCAN+rVV10", "starting_structure": "a measured one from the Crystallography Open Database"}, "values": {"conductivity_W_per_m_K": null}, "ground_state": {"method": "r²SCAN+rVV10", "program": "dft", "energy_above_hull_meV_per_atom": 0, "magnetic_order": "none"}, "notes_on_the_results": {"notes": ["The conductivity isn't settled, since much of the heat would pass by tunnelling between modes, which this method overestimates in a crystal of weakly bound layers, chains or molecules.", "The solution itself came to 0.88 W/(m K), as a mean over directions. That and the figures below may be far off, and count as no values. The force constants were fitted to the forces in 70 randomly displaced supercells, with Born charges found by perturbation theory with r²SCAN.", "By direction, the solution came to 0.96 W/(m K) along a, 1.12 along b and 0.58 along c. The lowest isn't settled, since much of it is tunnelling between modes, which this method overestimates across weakly bound layers or chains.", "The heat capacity is 1.95 MJ/(m³ K). In displacements as large as classical thermal motion's, the cubic forces are 13% of the harmonic ones. The strongest bonds set that figure, which says little of a loosely held atom. Over all the modes, most of which carry little heat, the phonons' widths are on average 4.3% of their frequencies, and would be 2.5% without four-phonon scattering. Four-phonon collisions make 23% of the scattering of those that carry the heat.", "Half of the heat is carried by phonons below 33 cm⁻¹, and nine tenths below 251, in a spectrum that reaches 1402 and whose widest gap runs from 1151 to 1357. Half is carried by free paths of over 8.9 nm, in modes that hold 0.74% of the heat capacity. Half is carried by phonons that are faster than 1.8 km/s, and half by those that live longer than 4.9 ps. These medians follow whichever modes still carry the heat, so more scattering can raise them.", "By frequency, in steps of 50 cm⁻¹ from zero, the shares of the heat are 71, 10, 3, 3, 3, 4, 1, 0 and 0%, with 5% above 450. By branch, counted from the lowest at each wavevector, the first 6 carry 15, 27, 21, 5, 3 and 1%, and the other 96 together 27%.", "These are the 8 modes with the largest shares of the heat on this mesh of 175 wavevectors, each with its number of equivalent wavevectors, its frequency, speed and lifetime, and their joint share: branch 3 at q = (1/5, 0, 0), ×2, 23 cm⁻¹, 2.7 km/s, 22 ps, 5.7%; branch 2 at q = (1/5, 0, 0), ×2, 22 cm⁻¹, 2.5 km/s, 22 ps, 4.9%; branch 2 at q = (0, 1/5, 0), ×2, 19 cm⁻¹, 2.6 km/s, 22 ps, 4.3%; branch 1 at q = (1/5, 1/5, 0), ×4, 19 cm⁻¹, 2.1 km/s, 12 ps, 3.1%; branch 2 at q = (1/5, 0, 1/7), ×4, 28 cm⁻¹, 2.1 km/s, 11 ps, 3.0%; branch 2 at q = (1/5, 1/5, 1/7), ×8, 25 cm⁻¹, 1.6 km/s, 9.7 ps, 2.6%; branch 3 at q = (0, 0, 1/7), ×2, 19 cm⁻¹, 2.2 km/s, 15 ps, 2.6%; branch 3 at q = (0, 1/5, 0), ×2, 26 cm⁻¹, 3.6 km/s, 7.0 ps, 2.6%. The modes nearest Γ also stand for the longer waves that the mesh misses, so their shares, and those of the lowest frequencies, depend on the mesh. The four-phonon rates are sampled at random, so the lifetime and share of a mode that is scattered mostly that way can be far off.", "It would be 26% higher without four-phonon scattering, 1% higher with one isotope of each element, and the same by relaxation times. Tunnelling between modes gives 39% of it, or 0.34 W/(m K), which is left out of the shares of the heat above. Our own correction for the longest sound waves, which phono3py's mesh samples poorly, gives 11% of the conductivity. In grains of 100 nm, whose walls scatter every phonon, it is 0.80 W/(m K), or 91% as much. That includes 0.34 W/(m K) of tunnelling, which was calculated again with the walls' scattering added to the modes' widths. Of the heat in those grains, tunnelling aside, half is carried below 35 cm⁻¹ and nine tenths below 280, and the lowest three branches carry 58%. Tunnelling isn't calculated again for the mean values without four-phonon scattering and with one isotope of each element, but is held at 0.34 W/(m K).", "By the fitted force constants, the lowest optical mode at Γ is 37 cm⁻¹, with 49% of its kinetic energy on Re and 43% on O (12% on O6 and 12% on O5); and the lowest mode of the waves that double the cell, at q = (1/2, 1/2, 1/2), is 16 cm⁻¹, with 46% of its kinetic energy on Re and 46% on O (13% on O5 and 11% on O6). Under 40 cm⁻¹ the fit can be off by tens of cm⁻¹, and can hide a weak instability. A mode can be low because its atoms are heavy, so these shares needn't show which atom is held most loosely.", "At 300 K its phonons are strongly damped. Heat then also shifts their frequencies, which is left out, and can change the value by a third or more. The widths and the four-phonon share may be too high, and the conductivity too low, since the crystal has stiff bonds, with phonons up to 1402 cm⁻¹, and where such bonds swing, as in a molecular ion, this method can overstate four-phonon scattering.", "In its harmonic spectrum, by frozen waves, a mode at Γ or on the zone's boundary is too soft, beside the calculation's noise, to be sure of its frequency or that it's real."]}, "run_times": {"this_property": ["Drawing of randomly displaced supercells: 3 s on 4 vCPUs (AMD EPYC).", "r²SCAN+rVV10 single point, 74 runs: from 7 s (102 atoms, 4 k-points) to 98 s (170 atoms, 4 k-points) on 16 vCPUs, summing to 29 min.", "r²SCAN DFPT permittivity and Born charges with their ground state (34 atoms, 36 k-points, further k-points of its own for the field's response): 39 s on 16 vCPUs (Intel Xeon).", "phono3py and FourPhonon, phonon Boltzmann transport with three-phonon scattering and randomly sampled four-phonon processes, after a fit of force constants to given forces (34 atoms, 175 three-phonon q-points): 8.7 min on 16 vCPUs (Intel Xeon).", "Together these used 10 vCPU-hours."]}}